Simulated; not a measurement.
{"formula": "Sc4Pt2CuAu", "space_group": "R-3m", "property": "electric field gradients and quadrupole couplings", "method": {"name": "r²SCAN", "program": "dft", "known_error": "These runs use's own PAW data, which differ from the ground state's."}, "notes": ["The gradients are for atoms at rest. Vzz is the tensor's principal value of largest size. A coupling is the size of eQVzz/h, for the isotope's tabulated quadrupole moment Q (Stone, IAEA, INDC(NDS)-0833, 2021). A site's number counts its element's sites in the structure's order.", "Spin–orbit coupling is left out, which can move the gradients at and beside Pt and Au. In our tests it moved some heavy elements' by next to nothing, and Bi's in Bi₂Se₃ by over half."], "caution": "Some of these results are doubtful; see the notes after them.", "values": {"sites": {"Sc1": {"Vzz_1e21_V_per_m2": 0.73, "asymmetry": 0.0, "isotope": "45Sc", "quadrupole_coupling_size_MHz": 3.89, "highest_NQR_line_MHz": 0.834}, "Sc2": {"Vzz_1e21_V_per_m2": -0.69, "asymmetry": 0.0, "isotope": "45Sc", "quadrupole_coupling_size_MHz": 3.68, "highest_NQR_line_MHz": 0.788}, "Pt": {"Vzz_1e21_V_per_m2": null}, "Cu": {"Vzz_1e21_V_per_m2": 0.08, "asymmetry": 0.0, "isotope": "63Cu", "quadrupole_coupling_size_MHz": 0.401, "highest_NQR_line_MHz": 0.201}, "Au": {"Vzz_1e21_V_per_m2": -1.55, "asymmetry": 0.0, "Vzz_axis": "along c (towards a neighbouring Sc)", "isotope": "197Au", "quadrupole_coupling_size_MHz": 20.5, "highest_NQR_line_MHz": 10.2}}}, "structure": {"cell": {"a": 4.649, "c": 23}, "sites": [["Sc", "6c", 0, 0, 0.1226], ["Sc", "6c", 0, 0, 0.3734], ["Pt", "6c", 0, 0, 0.2534], ["Cu", "3a", 0, 0, 0], ["Au", "3b", 0, 0, 0.5]], "relaxed_in": "r²SCAN", "starting_structure": "a calculated one from the Alexandria database"}, "ground_state": {"method": "r²SCAN", "program": "dft", "energy_above_hull_meV_per_atom": 17, "magnetic_order": "none"}, "notes_on_the_results": {"notes": ["In 10²¹ V/m², Vzz comes out as +0.34 (asymmetry 0.00) at Pt. That isn't given as a value, since it changes much with the k-points.", "By Löwdin's projections in the DFT code, Au's d orbitals hold 9.59 electrons, and dxy + dx²−y² − (dxz + dyz)/2 − dz² is −0.01, with z along the axis of Vzz. These counts move charge from anions to cations, so they compare only between sites with like neighbours, and to about 0.03 electron. A positive imbalance makes Vzz more positive, but uneven p orbitals, which aren't counted, often outweigh it.", "The gradient at Au is less sure than the known error says. Those of linear gold(I) were 11 to 38% too small, and those of square-planar gold(III) up to 1.9 mm/s off, most of all where the measured one is near zero.", "At Sc1, Sc2 and Cu, a coarser mesh of k-points may change the gradient by up to a quarter, or by 0.04 × 10²¹ V/m² where it is small."]}, "run_times": {"this_property": ["r²SCAN single point with electric field gradients (8 atoms, 2,916 k-points): 50 s on 4 vCPUs (Intel Xeon).", "r²SCAN single point with electric field gradients on a coarser k-mesh as a check (8 atoms, 1,372 k-points): 34 s on 4 vCPUs (Intel Xeon).", "r²SCAN single point (8 atoms, 784 k-points): 25 s on 4 vCPUs (AMD EPYC).", "Together these used 7.3 vCPU-minutes."]}}